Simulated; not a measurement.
{"formula": "Pd7SnAs2Te2", "space_group": "I4/mmm", "property": "electric field gradients and quadrupole couplings", "method": {"name": "r²SCAN", "program": "dft", "known_error": "In our tests on 74 crystals, 83 quadrupole couplings of various elements lay typically 10% from the measured ones, and within 25% four times in five, though small ones can be far off."}, "notes": ["The gradients are for atoms at rest. Vzz is the tensor's principal value of largest size. A coupling is the size of eQVzz/h, for the isotope's tabulated quadrupole moment Q (Stone, IAEA, INDC(NDS)-0833, 2021). A site's number counts its element's sites in the structure's order.", "Spin–orbit coupling is left out, which can move the gradients at and beside Sn and Te. In our tests it moved some heavy elements' by next to nothing, and Bi's in Bi₂Se₃ by over half."], "caution": "Some of these results are doubtful; see the notes after them.", "structure": {"cell": {"a": 3.957, "c": 29.618}, "sites": [["Pd", "2a", 0, 0, 0], ["Pd", "4e", 0, 0, 0.2007], ["Pd", "8g", 0, 0.5, 0.0698], ["Sn", "2b", 0, 0, 0.5], ["As", "4e", 0, 0, 0.1189], ["Te", "4e", 0, 0, 0.2917]], "relaxed_in": "r²SCAN", "starting_structure": "a calculated one from the Alexandria database"}, "values": {"sites": {"Pd1": {"Vzz_1e21_V_per_m2": null}, "Pd2": {"Vzz_1e21_V_per_m2": null}, "Pd3": {"Vzz_1e21_V_per_m2": null}, "Sn": {"Vzz_1e21_V_per_m2": 3.2, "asymmetry": 0.0}, "As": {"Vzz_1e21_V_per_m2": -9.0, "asymmetry": 0.0, "Vzz_axis": "along c (towards a neighbouring Pd)", "isotope": "75As", "quadrupole_coupling_size_MHz": 67.7, "highest_NQR_line_MHz": 33.8}, "Te": {"Vzz_1e21_V_per_m2": -13.7, "asymmetry": 0.0}}}, "ground_state": {"method": "r²SCAN", "program": "dft", "energy_above_hull_meV_per_atom": 21, "magnetic_order": "none"}, "notes_on_the_results": {"notes": ["In 10²¹ V/m², Vzz comes out as −6.14 (asymmetry 0.00) at Pd1, −1.65 (asymmetry 0.00) at Pd2 and +3.01 (asymmetry 0.95) at Pd3. That isn't given as a value, since it's what is left of large parts that cancel, on which our codes have disagreed.", "By Löwdin's projections, As's p orbital along the axis of Vzz holds 1.24 electrons, and the two across it 1.11 each on average. These counts move charge from anions to cations, so they compare only between sites with like neighbours, and to about 0.03 electron. In our tests an imbalance of under 0.2 electron followed the gradient poorly.", "At Sn and Te, a coarser mesh of k-points may change the gradient by up to a quarter, or by 0.04 × 10²¹ V/m² where it is small.", "Where the asymmetry is near 1, Vzz's sign and axis say little."]}, "run_times": {"this_property": ["r²SCAN single point with electric field gradients (12 atoms, 1,024 k-points): 22 s on 16 vCPUs (AMD EPYC).", "r²SCAN single point with electric field gradients (12 atoms, 400 k-points): 28 s on 4 vCPUs (AMD EPYC).", "r²SCAN single point (12 atoms, 400 k-points): 47 s on 4 vCPUs (AMD EPYC).", "Together these used 11 vCPU-minutes."]}}